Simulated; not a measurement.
{"formula": "CsAlMo2O8", "space_group": "P-3m1", "property": "effective masses", "method": {"name": "r²SCAN without spin–orbit coupling or phonons, as the bare bands' conductivity masses, averaged over each edge's carriers at 300 K", "program": "The DFT code and BoltzTraP2 26.3.1"}, "notes": ["A carrier's mass is the harmonic mean over directions.", "The distance to the next band is the least at one k-point, among the states within 0.1 eV of the edge.", "Values are capped at 50 mₑ. A heavier mass is only rough, and the interpolation's noise can make it far too light.", "The remaining notes are on the crystal's structure and ground state.", "In a wide-gap oxide of Ti, V, Nb, Ta, Mo or W, the gap in r²SCAN is typically 0 to 15% below the measured edge of absorption, by our tests."], "caution": "Some of these results are doubtful; see the notes after them.", "structure": {"cell": {"a": 5.579, "c": 8.07}, "sites": [["Cs", "1a", 0, 0, 0], ["Al", "1b", 0, 0, 0.5], ["Mo", "2d", "1/3", "2/3", 0.2957], ["O", "2d", "1/3", "2/3", 0.0821], ["O", "6i", 0.1584, 0.8416, 0.3629]], "relaxed_in": "r²SCAN", "starting_structure": "a measured one from the Crystallography Open Database"}, "values": {"electron_mass_mₑ": 5.1, "electron_masses_by_direction_mₑ": {"in the ab plane": 5.3, "along c": 4.8}, "electron_density_of_states_mass_mₑ": 7.2, "effective_density_of_conduction_states_at_300_K_per_cm3": 4.9e+20, "conduction_bottom_at": "Γ", "distance_to_the_next_conduction_band_eV": 0.0, "hole_mass_mₑ": 3.2, "hole_masses_by_direction_mₑ": {"in the ab plane": 2.2, "along c": "over 50"}, "hole_density_of_states_mass_mₑ": 4.9, "effective_density_of_valence_states_at_300_K_per_cm3": 2.7e+20, "valence_top_at": "Γ", "distance_to_the_next_valence_band_eV": 0.08}, "ground_state": {"method": "r²SCAN", "program": "dft", "energy_above_hull_meV_per_atom": 0, "magnetic_order": "none"}, "notes_on_the_results": {"notes": ["Two bands meet at the conduction bottom.", "Holes, whose edge lies at Γ: 2.17 mₑ in the ab plane and 99 along c, with a harmonic mean of 3.21. Their density-of-states mass, with all bands and valleys, is 4.91 mₑ. At the edge's own wavevector, the next band lies 0.30 eV lower. Among the states within 0.1 eV of the edge, that vertical distance falls to about 0.08 eV."], "on_the_method": {"known_error": "We have no test on bands as narrow as its electrons' and holes', whose masses depend strongly on the functional, and whose real carriers often hop as small polarons."}}, "run_times": {"this_property": ["r²SCAN single point with band energies, 2 runs (12 atoms, 48 k-points): 10 s (bands at 38 k-points) and 13 s (bands at 1 k-point) on 4 vCPUs.", "r²SCAN single point with band energies, 3 runs (12 atoms, 48 k-points): from 9 s (bands at 211 k-points) to 18 s (bands at 320 k-points) on 16 vCPUs (AMD EPYC), summing to 39 s.", "BoltzTraP2, band interpolation and Boltzmann transport (12 atoms, 9 bands, 221 irreducible k-points): 5 s on 4 vCPUs (Intel Xeon).", "Together these used 12 vCPU-minutes."]}}